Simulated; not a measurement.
{"formula": "HgRh2Se4", "space_group": "Fd-3m", "property": "orbital make-up of the electronic states", "method": {"name": "r²SCAN, with Löwdin's projections of the states", "program": "our DFT code", "known_error": "In our tests on 61 crystals, our DFT code and VASP agreed within 0.05 eV on a centre and 1 point on a share nine times in ten, but another choice of orbitals often changes a share by 10 to 60% of itself, and typically moves a centre by 0.1 eV, or by 0.3 for an early metal's d and 0.7 for a metal's p."}, "notes": ["Our DFT code projects the states on free atoms' orbitals, made orthogonal by Löwdin's method, and our own script averages over energy, so counts and shares are approximate.", "A shell's centre is the mean energy of the middle 80% of its filled states, over all its element's atoms, and its marks are the means around their 10% and 90% points. Its count includes its share of the bonds, so a formally empty shell has one too.", "Energies are from the valence-band top, and states are counted down to −12 eV, or −17 for Hg 5d and Se 4p. A shell may have gaps between its marks, so its centre is a mean and needn't be a level. Weight in a distant band can pull a mark far out, and the centre too.", "The shares of the highest filled and the lowest empty state are means over any states that are degenerate with them. Those within 0.3 eV can differ, since a flatter band nearby can outweigh that state.", "The rest of the states lies in shells that aren't named, such as most elements' outer s, or in no orbital, as between the atoms. Most metals' empty p shells aren't projected on, so their neighbours' counts and shares take in part of that weight.", "These states are calculated without spin–orbit coupling, which would split Hg 5d and Se 4p."], "caution": "The crystal's structure or ground state is in some doubt; see the notes after the results.", "values": {"filled_shells": {"Hg 5d": {"electrons_per_atom": 9.9, "centre_eV": -7.01, "lower_mark_eV": -7.3, "upper_mark_eV": -5.6}, "Rh 4d": {"electrons_per_atom": 8.0, "centre_eV": -2.38, "lower_mark_eV": -4.7, "upper_mark_eV": -0.8}, "Se 4p": {"electrons_per_atom": 4.4, "centre_eV": -3.25, "lower_mark_eV": -5.9, "upper_mark_eV": -0.6}}, "shares_within_0.3_eV_of_the_valence_band_top_percent": {"Se 4p": 65, "Rh 4d": 30, "Hg 5d": 2, "the rest": 3}, "shares_within_0.3_eV_of_the_conduction_band_bottom_percent": {"Rh 4d": 48, "Se 4p": 22, "the rest": 29}, "shares_of_the_highest_filled_state_percent": {"Se 4p": 62, "Rh 4d": 33, "Hg 5d": 2, "the rest": 3}, "shares_of_the_lowest_empty_state_percent": {"Rh 4d": 54, "Se 4p": 16, "the rest": 30}}, "structure": {"origin_choice": 2, "cell": {"a": 10.717}, "sites": [["Hg", "8a", 0.125, 0.125, 0.125], ["Rh", "16d", 0.5, 0.5, 0.5], ["Se", "32e", 0.268, 0.268, 0.268]], "relaxed_in": "r²SCAN", "starting_structure": "a calculated one, made by putting other elements into a structure from the Materials Project or the Crystallography Open Database and relaxing it with the learned potential PET-OMat"}, "ground_state": {"method": "r²SCAN", "program": "our DFT code", "energy_above_hull_meV_per_atom": 2, "magnetic_order": "none"}, "notes_on_the_results": {"notes": ["The remaining notes are on the crystal's structure and ground state.", "In r²SCAN, a gap as narrow as this crystal's is often half the real one, or less."]}, "run_times": {"this_property": ["Our DFT code, r²SCAN single point with density of states (14 atoms, 5×5×5 k-mesh, 9×9×9 k-mesh for the density of states): 20 s on 16 vCPUs (Intel Xeon)."]}}